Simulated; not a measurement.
{"formula": "NH6AsO4", "space_group": "I-42d", "property": "Seebeck coefficient against doping and temperature", "of": {"carriers": "holes"}, "method": {"name": "Boltzmann equation at a constant relaxation time, on HSE06's bands with spin–orbit coupling, as our own script fitted them to its levels and r²SCAN's", "program": "The DFT code and BoltzTraP2 26.3.1", "known_error": "In our only tests with gaps over 1 eV in r²SCAN, on three oxides and TiCoSb, whose gaps reach 2.2 eV, it fell short of all 14 measured coefficients, typically by a third."}, "notes": ["BoltzTraP2 interpolated the bands from 63 k-points that symmetry leaves distinct, and misses further points near the edges by about 2 meV.", "Each mass is that of one parabolic band with as many holes and the same conductivity or Seebeck coefficient.", "The values without an axis are for grains of all orientations side by side.", "While one sign of carrier conducts, the coefficient depends on how the relaxation time changes with energy, and not on its length. The second set of values has scattering in proportion to the density of states, which in doped crystals missed measurements by more, nearly always falling short, and sometimes had the wrong sign.", "Doping only moves the Fermi level in the static crystal's bands, which is crude at 10²¹ per cm³. Phonon drag and polarons are left out, and whether the crystal can be so doped or so heated isn't calculated.", "The remaining notes are on the crystal's structure and ground state.", "The gap in r²SCAN is typically 20 to 30% too narrow, by our tests."], "caution": "Some of these results are doubtful; see the notes after them.", "structure": {"cell": {"a": 7.583, "c": 7.798}, "sites": [["N", "4a", 0, 0, 0], ["H", "8d", 0.3451, 0.25, 0.125], ["H", "16e", 0.0194, 0.6104, 0.3245], ["As", "4b", 0, 0, 0.5], ["O", "16e", 0.0916, 0.6604, 0.8718]], "relaxed_in": "r²SCAN", "starting_structure": "a calculated one from the Materials Project"}, "values": {"net_doping_per_cm3": [1e+18, 1e+19, 1e+20, 1e+21], "seebeck_coefficient_microvolt_per_K": {"300 K": [799, 601, 403, 210], "600 K": [848, 650, 451, 252], "900 K": [872, 673, 475, 275]}, "seebeck_coefficient_with_scattering_by_density_of_states_microvolt_per_K": {"300 K": [719, 521, 326, 155], "600 K": [819, 620, 422, 228], "900 K": [857, 659, 461, 263]}, "seebeck_coefficient_by_axis_microvolt_per_K": {"a": {"300 K": [802, 604, 406, 213], "600 K": [846, 648, 450, 250], "900 K": [868, 670, 471, 271]}, "c": {"300 K": [779, 581, 383, 194], "600 K": [858, 660, 462, 266], "900 K": [893, 695, 497, 299]}}, "conductivity_over_relaxation_time_1e18_per_ohm_m_s": {"300 K": [0.0029, 0.029, 0.29, 2.6], "600 K": [0.0018, 0.018, 0.18, 1.7], "900 K": [0.0013, 0.013, 0.13, 1.3]}, "conductivity_over_relaxation_time_by_axis_1e18_per_ohm_m_s": {"a": {"300 K": [0.0037, 0.037, 0.37, 3.4], "600 K": [0.0024, 0.024, 0.24, 2.3], "900 K": [0.0017, 0.017, 0.17, 1.6]}, "c": {"300 K": [0.0013, 0.013, 0.12, 1.1], "600 K": [0.00077, 0.0077, 0.077, 0.73], "900 K": [0.0006, 0.006, 0.06, 0.58]}}, "fermi_level_below_the_valence_band_top_eV": {"300 K": [-0.18, -0.12, -0.06, 0.0], "600 K": [-0.42, -0.3, -0.18, -0.06], "900 K": [-0.67, -0.49, -0.32, -0.13]}, "conductivity_mass_in_electron_masses": {"300 K": [9.7, 9.7, 9.8, 11], "600 K": [15, 15, 15, 16], "900 K": [21, 21, 21, 22]}, "seebeck_mass_in_electron_masses": {"300 K": [11, 11, 11, 11], "600 K": [7.8, 7.8, 7.8, 7.4], "900 K": [6.2, 6.2, 6.2, 6.0]}, "highest_power_factor_over_relaxation_time_1e10_W_per_m_K2_s": {"300 K": 12, "600 K": 11, "900 K": 9.6}, "doping_at_that_power_factor_per_cm3": {"300 K": 1e+21, "600 K": 1e+21, "900 K": 1e+21}, "seebeck_coefficient_at_that_power_factor_microvolt_per_K": {"300 K": 210, "600 K": 252, "900 K": 275}, "gap_of_these_bands_eV": 6.32}, "ground_state": {"method": "r²SCAN", "program": "dft", "energy_above_hull_meV_per_atom": 34, "magnetic_order": "none"}, "notes_on_the_results": {"notes": ["The holes are so heavy that they may hop rather than move in bands, which the calculation assumes.", "The bands are r²SCAN's, corrected by a fit to HSE06's own levels at 36 k-points. Near the edges the fit misses a point that is left out of it by about 3 meV, on average.", "The bands have a gap of 6.32 eV, against a gap of 5.08 eV in r²SCAN with spin–orbit coupling.", "Within 0.3 eV of their top, the valence bands have maxima at a point near k = (0.36, 0.36, 0) (4 valleys, in one spin–orbit branch), at a point near k = (0.35, 0.35, 0) (4 valleys, in one spin–orbit branch, 0.02 eV lower), at the zone-boundary point k = (0.5, 0.5, 0) (2 valleys, 0.04 eV lower), at Γ (one valley, 0.14 eV lower) and further off at other points. Here k is in the reciprocal axes of the conventional cell. Valleys with a barrier of under 15 meV between them count as one. Where the coupling parts the spins, a valley that is named for a point may lie beside it.", "The highest power factor is sought among the dopings of 10¹⁷ to 10²¹ per cm³ that give the coefficient the carriers' own sign, and leave the Fermi level within 0.5 eV of the gap. At 300, 600 and 900 K it is still rising at one of those limits.", "The remaining notes are on the crystal's structure and ground state.", "Learned potentials relaxed some other structures of this formula and put them higher, and DFT didn't calculate them, so one may still be lower."]}, "run_times": {"this_property": ["r²SCAN+SOC single point with band energies, 5 runs (24 atoms, 45 k-points): from 6 s (bands at 4 k-points) to 21 s (bands at 52 k-points) on 16 vCPUs (AMD EPYC), summing to 61 s.", "Gaussian-process model of a hybrid's correction to the bands, 3 runs: 1 to 2 s each on 4 vCPUs (AMD EPYC), summing to 5 s.", "HSE06+SOC single point with band energies, 2 runs (24 atoms, 3×3×3 k-mesh, light settings): 2.5 min (bands at 18 k-points) and 3.9 min (bands at 12 k-points) on 16 vCPUs.", "BoltzTraP2, band interpolation and Boltzmann transport (24 atoms, 26 bands, 63 irreducible k-points): 14 s on 4 vCPUs (AMD EPYC).", "BoltzTraP2, band interpolation and search for valleys (24 atoms, 26 bands, 63 irreducible k-points): 4 s on 4 vCPUs (AMD EPYC).", "Together these used 2.0 vCPU-hours."]}}